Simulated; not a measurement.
{"formula": "LaYSb2", "space_group": "R-3m", "property": "band gap", "method": {"name": "HSE06, without phonons or spin–orbit coupling, but for the values that name the coupling", "program": "dft", "known_error": "In our tests HSE06 closed several narrow gaps, of up to 0.3 eV, and an optical one of 0.75 eV. A zero can also be false where the real crystal has a lower symmetry."}, "structure": {"cell": {"a": 4.5, "c": 21.983}, "sites": [["La", "3a", 0, 0, 0], ["Y", "3b", 0, 0, 0.5], ["Sb", "6c", 0, 0, 0.2456]], "relaxed_in": "r²SCAN+rVV10", "starting_structure": "a calculated one from the Alexandria database"}, "values": {"band_gap_eV": 0.0, "band_gap_with_spin_orbit_eV": 0.0}, "ground_state": {"method": "r²SCAN+rVV10", "program": "dft", "energy_above_hull_meV_per_atom": 6, "band_gap_eV": 0.0, "band_gap_with_spin_orbit_eV": 0.0, "magnetic_order": "none"}, "notes_on_the_results": {"notes": ["The valence and conduction bands overlap, by at least 0.60 eV.", "When HSE06 is made self-consistent with spin–orbit coupling, any gap is still under 0.05 eV."]}, "run_times": {"this_property": ["HSE06 single point (4 atoms, 108 k-points): 11 s on 16 vCPUs (AMD EPYC).", "HSE06+SOC single point (4 atoms, 108 k-points): 54 s on 16 vCPUs (AMD EPYC).", "Together these used 17 vCPU-minutes."]}}